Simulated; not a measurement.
{"formula": "NaScVCl6", "space_group": "P-31c", "property": "orbital make-up of the electronic states", "method": {"name": "r²SCAN+U (U = 1 eV on V), with Löwdin's projections of the states", "program": "our DFT code", "known_error": "In our tests on eleven compounds of Cr to Ni, VASP's U, which acts on other orbitals than our DFT code's, gave the d states 1 to 9 points more of the valence edge, in one made the lowest empty state another band's, and moved the d states' centre up by up to 0.4 eV and the anion's p down by up to 0.6 in the five where those were compared, while another choice of orbitals often changes a share by 10 to 60% of itself."}, "notes": ["Our DFT code projects the states on free atoms' orbitals, made orthogonal by Löwdin's method, and our own script averages over energy, so counts and shares are approximate.", "A shell's centre is the mean energy of the middle 80% of its filled states, over all its element's atoms, and its marks are the means around their 10% and 90% points. Its count includes its share of the bonds, so a formally empty shell has one too.", "Energies are from the valence-band top, and states are counted down to −17 eV. A shell may have gaps between its marks, so its centre is a mean and needn't be a level. Weight in a distant band can pull a mark far out, and the centre too.", "The U lowers the filled states of the shell that it acts on and raises the empty ones, so these figures depend on its size.", "The shares of the highest filled and the lowest empty state are means over any states that are degenerate with them. Those within 0.3 eV can differ, since a flatter band nearby can outweigh that state.", "The rest of the states lies in shells that aren't named, such as most elements' outer s, or in no orbital, as between the atoms. Most metals' empty p shells aren't projected on, so their neighbours' counts and shares take in part of that weight.", "The d shell of Sc is wide enough to take in part of the neighbours' states, so its weight in the filled states can be too high.", "The remaining notes are on the crystal's structure and ground state.", "In our tests on five chlorides and bromides, the gap in r²SCAN with a U was up to 1.5 eV too narrow.", "r²SCAN+U can choose the wrong magnetic order, or give one to a crystal that really has none."], "caution": "The crystal's structure or ground state is in some doubt; see the notes after the results.", "values": {"filled_shells": {"Sc 3d": {"electrons_per_atom": 1.5, "centre_eV": null, "lower_mark_eV": null, "upper_mark_eV": -3.0}, "V 3d": {"electrons_per_atom": 3.6, "centre_eV": -0.84, "lower_mark_eV": -4.2, "upper_mark_eV": 0.0}, "Cl 3p": {"electrons_per_atom": 5.5, "centre_eV": -3.57, "lower_mark_eV": -4.8, "upper_mark_eV": -2.5}}, "shares_within_0.3_eV_of_the_valence_band_top_percent": {"V 3d": 87, "Cl 3p": 11, "Sc 3d": 1, "the rest": 1}, "shares_within_0.3_eV_of_the_conduction_band_bottom_percent": {"Sc 3d": 87, "Cl 3p": 8, "V 3d": 2, "the rest": 3}, "shares_of_the_highest_filled_state_percent": {"V 3d": 84, "Cl 3p": 15, "Sc 3d": 1, "the rest": 1}, "shares_of_the_lowest_empty_state_percent": {"Sc 3d": 84, "Cl 3p": 7, "V 3d": 3, "the rest": 6}, "other_spins_edge_below_the_valence_band_top_eV": 2.24, "other_spins_edge_above_the_conduction_band_bottom_eV": 0.04, "top_and_bottom_have_opposite_spins": true}, "structure": {"cell": {"a": 6.389, "c": 12.326}, "sites": [["Na", "2b", 0, 0, 0], ["Sc", "2c", "1/3", "2/3", 0.25], ["V", "2d", "2/3", "1/3", 0.25], ["Cl", "12i", -0.0006, 0.3564, 0.6352]], "relaxed_in": "r²SCAN+U (U = 1 eV on V)", "starting_structure": "a calculated one from the Alexandria database"}, "ground_state": {"method": "r²SCAN+U", "program": "our DFT code", "energy_above_hull_meV_per_atom": 0, "magnetic_order": "ferromagnetic", "kind_of_order_is_decided_in_this_method": false}, "notes_on_the_results": {"notes": ["Part of Sc 3d lies far down, among the s bands, which pull its lower mark down to −12.7 eV, and can pull its centre too, which comes out at −4.61 eV, so neither is given as a value.", "The remaining notes are on the crystal's structure and ground state.", "The magnetic order is undecided, since the lowest states are too close to rank with confidence."]}, "run_times": {"this_property": ["Our DFT code, r²SCAN+U single point with density of states (18 atoms, 75 k-points, 500-point k-mesh for the density of states, spin-polarised): 57 s on 16 vCPUs (Intel Xeon)."]}}